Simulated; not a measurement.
{"formula": "Ti4MnGa3", "space_group": "Pmm2", "property": "magnetic moments under pressure", "method": {"name": "r²SCAN, from cells of slightly less and more volume with the shape and atoms relaxed, at 0 K", "program": "dft", "known_error": "In our tests of r²SCAN on three strongly magnetic metals, the net moment's fall with pressure was within 12% of the measured one in two of them, but three times too small in YFe₂, and in 29 crystals whose d ln m/d ln V was 1 or more, another meta-GGA found no magnetic order in half, and typically differed by a factor of two in the rest."}, "notes": ["The remaining notes are on the crystal's structure and ground state.", "r²SCAN can give a metal moments that are too large, or that the real one lacks, and can choose the wrong order."], "caution": "Some of these results are doubtful; see the notes after them.", "structure": {"cell": {"a": 3.098, "b": 4.058, "c": 10.099}, "sites": [["Ti", "1a", 0, 0, 0], ["Ti", "1b", 0, 0.5, 0.3276], ["Ti", "1c", 0.5, 0, 0.5083], ["Ti", "1d", 0.5, 0.5, 0.8182], ["Mn", "1a", 0, 0, 0.7429], ["Ga", "1b", 0, 0.5, 0.5898], ["Ga", "1c", 0.5, 0, 0.2428], ["Ga", "1d", 0.5, 0.5, 0.0875]], "relaxed_in": "r²SCAN", "starting_structure": "a guess, made by putting other elements into a known structure and scaling its cell"}, "values": {"log_moment_slope_with_log_volume": 1.82, "hydrostatic_bulk_modulus_GPa": 112}, "ground_state": {"method": "r²SCAN", "program": "dft", "energy_above_hull_meV_per_atom": 114, "magnetic_order": "ferrimagnetic"}, "notes_on_the_results": {"notes": ["With 2% less and more volume (steps of 0.02 in ln V), and the shape and atoms relaxed, in the same magnetic order, the pressure changes by +2.32 and −2.16 GPa, which is a bulk modulus of 112 GPa. Each 1% of volume changes a by 0.46%, b by 0.22% and c by 0.32%.", "The integral of the spin density's size, which is 0.68 μB per atom, changes by −3.73% when squeezed and by +3.54% when stretched, so d ln m/d ln V is 1.82. The net moment changes by −0.026 and +0.013 μB per formula unit.", "Its elastic constants didn't settle whether the structure is mechanically stable, and these results are for it with its symmetry kept.", "The remaining notes are on the crystal's structure and ground state.", "The crystal's relaxation moved far from the starting structure.", "The crystal lies 114 meV per atom above another structure of this formula, one from our own calculations in space group I4/mcm."]}, "run_times": {"this_property": ["r²SCAN relaxation in a fixed cell, 8 runs (8 atoms, 720 k-points, spin-polarised): from 48 s (2 steps) to 85 s (3 steps) on 16 vCPUs (Intel Xeon), summing to 9.1 min."]}}